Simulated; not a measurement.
{"title": "Diffusion of Os through TaSi₂, by Ta vacancies", "series": ["Guests in TaSi₂, on the Ta site", "Os in silicides, on a metal's site"], "method": "Plane-wave PAW DFT in our DFT code, in a neutral periodic cell of the ideal crystal, of fixed size, at 0 K, with no zero-point energy or spin–orbit coupling. The learned potential PET-OMat-S 1.0 proposed starting structures, and gives none of the values. r²SCAN relaxed them with quicker settings: a 2×2×2 k-mesh, a smearing of 0.2 eV, coarser grids, larger cores for a host's late metals, and plane waves that fade out around 390 eV. r²SCAN's energies are single points at those structures, on a 5×5×5 mesh (interpolated from a coarser one) with that cutoff at 570 eV and a search for lower electronic and magnetic states, and are extrapolated from a smearing of 0.1 eV to none. PBEsol, RPBE and optB86b-vdW gave single points on the coarse mesh, with spin only where r²SCAN has moments and with those structures stretched to each one's own lattice, and take r²SCAN's correction for the mesh. Tantalum has 13 valence electrons.", "search": "The potential found 13 forms and tried 46 paths between them. r²SCAN then made 20 relaxations, screened the saddles that could matter by single points, and made 13 climbing-image elastic bands, from bent starts. No saddle's vibrations were calculated. The search allows one vacancy, within 5.9 Å of the guest, and at most one host atom on a wrong site, so it leaves out clusters of vacancies. This is diffusion through the perfect lattice, while in a real film grain boundaries are often much faster.", "definitions": "The migration barrier is the highest saddle of the lowest path found on which the guest can travel without end, over the defect's lowest form. The pair has to travel as a whole, so the vacancy must also get round the guest, or leave it and come back. A binding energy is positive where the two attract. The activation energies are the highest saddle over the lone guest on its site, with and without the cost of making the vacancy, and hold at low temperature while few guests are paired. But where a vacancy costs less than the binding energy, most guests on these sites are paired in equilibrium, so the one with equilibrium vacancies counts from the pair, and equals the migration barrier. Clusters aren't allowed for. A guest that prefers another sort of site has to pay that difference too. A removed host atom goes to a reservoir at either of two limits. Each is where the host meets that pure element (body-centred cubic Ta; diamond-cubic Si) or, if that comes first, where the other element's vacancies cost nothing. Each method has its own limits, which are named as in r²SCAN. These are outer bounds, which ignore antisites, the host's other compounds and any that the guest would form. A relaxation volume is by how much the defect would swell the crystal at a fixed shape (which the bulk modulus also assumes), and directions are on the conventional cell's three axes.", "known_errors": "Against measurements, the main method's activation energies with equilibrium vacancies, taken at a pure element's chemical potential or midway between the two and not at these records' narrower limits, were 51% off on average (2.25 eV, and at worst 101% too high, for Mo in MoSi₂) for 10 cases in TiC, ZrC, NbC, NiAl, MoSi₂, TiSi₂, CoSi₂ and TiN, and 9 were too high. That misses our mark for the values. The other functionals erred alike. The cell's size and the search's limits explain a part. The rest, which wasn't tested, is probably that real samples are off stoichiometry, and diffuse by clusters of defects or along boundaries. So diffusion in a real film may be many decades faster. The barrier wasn't checked apart from the other terms. In tests, a final mesh 1.6 times as dense moved 9 barriers by 0.01 eV on average (0.4% of their size, and 0.03 eV at most), and 21 vacancies' formation energies by 0.03 eV on average (1.4% of their size, and 0.13 eV at most). Cells of twice the size moved 14 barriers by 0.09 eV on average (3.0% of their size, and 0.39 eV at most), and 12 vacancies' formation energies by 0.07 eV on average (2.3% of their size, and 0.29 eV at most). VASP in our DFT code's place moved 7 barriers by 0.01 eV on average (0.3% of their size, and 0.02 eV at most), and 4 vacancies' formation energies by 0.01 eV on average (0.3% of their size, and 0.02 eV at most). The search can miss a lower path or form. Of 53 routes that a test searched again, twice as hard and with other potentials, 4 ended with a saddle or a resting form over 0.1 eV lower, and 2 with one that much higher, by up to 23% of the barrier. Binding energies are less sure in proportion. The denser mesh moved 7 of them by 0.03 eV on average (9% of their size, and 0.06 eV at most), and the larger cells moved 10 by 0.04 eV (10%, and 0.14 eV at most).", "doubts": ["Some of these results are doubtful; see the notes after them."], "host": {"name": "TaSi₂", "structure": "CrSi₂ type", "space_group": "P6_222 (180)", "r²SCAN lattice constants, Å": [4.777, 4.777, 6.556], "r²SCAN bulk modulus, GPa": 196, "supercell": "162 sites, at least 13.11 Å from their images", "formation energy, eV per atom": {"r²SCAN": -0.46, "PBEsol": -0.58, "RPBE": -0.44, "optB86b-vdW": -0.45}, "r²SCAN mean Bader charges, e": {"Ta": 0.94, "Si": -0.47}, "r²SCAN chemical potentials, in eV from the pure elements'": {"Ta-rich": {"Ta": 0.0, "Si": -0.69}, "Si-rich": {"Ta": -1.38, "Si": 0.0}}}, "values": {"migration barrier, eV": {"r²SCAN": 6.06, "PBEsol": 5.9, "RPBE": 5.6, "optB86b-vdW": 5.72}, "vacancy's formation energy, eV": {"against pure Ta": {"r²SCAN": 3.4, "PBEsol": 3.29, "RPBE": 2.99, "optB86b-vdW": 3.09}, "Ta-rich": {"r²SCAN": 3.4, "PBEsol": 3.29, "RPBE": 2.99, "optB86b-vdW": 3.09}, "Si-rich": {"r²SCAN": 2.02, "PBEsol": 1.54, "RPBE": 1.66, "optB86b-vdW": 1.73}}, "activation energy with equilibrium vacancies, eV": {"Ta-rich": {"r²SCAN": 9.01, "PBEsol": 8.82, "RPBE": 8.22, "optB86b-vdW": 8.43}, "Si-rich": {"r²SCAN": 7.63, "PBEsol": 7.07, "RPBE": 6.89, "optB86b-vdW": 7.07}}, "binding energy of the lowest pair, eV": {"r²SCAN": 0.45, "PBEsol": 0.38, "RPBE": 0.37, "optB86b-vdW": 0.38}, "activation energy at a fixed concentration of vacancies, eV": {"r²SCAN": 5.61, "PBEsol": 5.52, "RPBE": 5.23, "optB86b-vdW": 5.34}, "r²SCAN binding energy of a pair 4.98 Å apart, partly with the quicker settings, eV": 0.05, "the path's highest hop that moves the guest": {"in which": "the guest moves 3.15 Å", "its top over the lowest pair, eV": {"r²SCAN": 4.85, "PBEsol": 4.74, "RPBE": 4.38, "optB86b-vdW": 4.48}}, "directions": "That barrier is for travel in all three dimensions.", "agreement": "r²SCAN, PBEsol, RPBE and optB86b-vdW put the migration barrier from 5.60 to 6.06 eV, a spread of 8% of r²SCAN's value."}, "rates": {"about": "Each is log₁₀ of a rate in s⁻¹, as ν exp(−E/kT) with that functional's energy. ν is 3.9 THz, the frequency in a sine-shaped well of the limiting hop's r²SCAN height, length and mass. That leaves out the entropy and the number of equivalent hops, which can add two or more decades, and an error of 0.1 eV is 0.75 decades at 400 °C.", "one pair's passages over the highest saddle": {"100 °C": {"r²SCAN": -69.3, "PBEsol": -67.2, "RPBE": -63.1, "optB86b-vdW": -64.6}, "400 °C": {"r²SCAN": -32.8, "PBEsol": -31.6, "RPBE": -29.4, "optB86b-vdW": -30.2}, "800 °C": {"r²SCAN": -15.9, "PBEsol": -15.1, "RPBE": -13.7, "optB86b-vdW": -14.3}}}, "the lowest form, in r²SCAN": {"form": "The guest is on a site of Ta, 0.08 Å from its centre. Empty site: Ta (3.2 Å from the guest).", "guest's nearest atoms' distances, Å": {"Si": [2.55, 2.56, 2.57, 2.59, 2.64, 2.67, 2.68, 2.74, 2.75, 2.95], "Ta": [3.21, 3.28, 3.31]}, "guest's Bader charge, e": -1.09, "guest's Bader volume, Å³": 19.6, "guest's moment, μB": 0.0, "relaxation volume, Å³": -10.3, "atoms around the guest (x y z from it, Å)": "Si 1.20 0.57 2.17; Si -1.25 -0.62 2.14; Si -1.26 0.56 -2.16; Si 1.20 -0.71 -2.18; Si -0.09 2.64 0.07; Si 2.36 1.25 -0.02; Si -2.31 1.36 0.10; Si 2.36 -1.39 0.01; Si -2.38 -1.38 -0.03; Si -0.01 -2.95 -0.01; Ta 1.20 2.01 -2.19; Ta 1.19 -2.14 2.18; Ta -1.22 -2.15 -2.19"}, "the highest saddle, in r²SCAN": {"on a hop in which": "an atom of Ta moves 3.25 Å", "that atom's nearest atoms' distances, Å": {"Si": [2.37, 2.4, 2.47, 2.48, 2.91, 2.93, 3.03, 3.04, 3.06]}, "guest's nearest atoms' distances, Å": {"Si": [2.53, 2.58, 2.6, 2.61, 2.64, 2.64, 2.65, 2.67, 2.78, 2.8], "Ta": [3.21, 3.24, 3.24]}, "guest's Bader charge, e": -1.08, "guest's Bader volume, Å³": 19.2, "guest's moment, μB": 0.01, "relaxation volume, Å³": -1.4, "atoms around the guest (x y z from it, Å)": "Si 1.17 -0.59 -2.16; Si 1.14 0.68 2.22; Si -1.30 -0.52 2.19; Si -1.28 0.66 -2.18; Si 2.31 -1.28 0.06; Si -2.36 1.19 -0.01; Si -0.05 2.65 0.03; Si 2.30 1.36 0.02; Si -2.45 -1.31 0.01; Si -0.08 -2.79 0.04; Ta 1.12 -2.01 2.24; Ta -1.29 -2.03 -2.16; Ta 1.13 2.13 -2.17"}, "path": {"about": "Energies here are r²SCAN's with the quicker settings, over form A, which is the lowest with the final ones. These hops can be repeated without end, and each round advances the guest by 2.19 Å along [0 0 1] on average.", "forms": {"A": {"energy, eV": 0.0, "form": "The guest is on a site of Ta, 0.08 Å from its centre. Empty site: Ta (3.2 Å from the guest)."}, "B": {"energy, eV": 0.4, "form": "The guest is on a site of Ta, 0.02 Å from its centre. Empty site: Ta (5.0 Å from the guest)."}, "C": {"energy, eV": 0.55, "form": "The guest is on a site of Ta, 0.08 Å from its centre. Empty site: Ta (4.8 Å from the guest)."}, "D": {"energy, eV": 0.38, "form": "The guest is on a site of Ta, 0.09 Å from its centre. Empty site: Ta (4.9 Å from the guest)."}}, "hops": [{"from": "A", "to": "B", "in which": "an atom of Ta moves 3.27 Å", "top, eV": 5.97}, {"from": "B", "to": "C", "in which": "an atom of Ta moves 3.28 Å", "top, eV": 5.92}, {"from": "C", "to": "D", "in which": "an atom of Ta moves 3.28 Å", "top, eV": 5.98}, {"from": "D", "to": "A", "in which": "an atom of Ta moves 3.25 Å", "top, eV": 6.07}, {"from": "A", "to": "A", "in which": "the guest moves 3.15 Å", "top, eV": 4.81}]}, "notes_on_the_results": {"doubts": ["A host atom's hop limits the path, and atoms can take wrong sites well under its top. Cycles with two host atoms on wrong sites weren't tried, so the barrier is an upper bound."]}, "run_times": ["r²SCAN relaxation of the perfect supercell, in our DFT code (162 atoms): 145 s on 16 vCPUs (AMD EPYC).", "r²SCAN single points at the full cutoff, on the fine mesh with a search for lower electronic states, and on the coarse mesh, in our DFT code, 2 runs (161 to 162 atoms): 801 to 936 s each on 32 vCPUs (Intel Xeon).", "single points in PBEsol, RPBE, optB86b-vdW, in our DFT code, 2 runs (161 to 162 atoms): 394 to 451 s each on 8 vCPUs (AMD EPYC).", "relaxations of a reference crystal or molecule in each functional, in our DFT code, 8 runs (1 to 9 atoms): 11 to 128 s each on 8 vCPUs (AMD EPYC).", "a search for forms and paths with the learned potential PET-OMat-S 1.0, which only proposes structures (161 atoms): 819 s on 8 vCPUs (AMD EPYC).", "a stretch of the search for the lowest path, which is many r²SCAN relaxations and elastic bands, in our DFT code (161 atoms): 1,262 s on one H100.", "r²SCAN single points at the full cutoff, on the fine mesh with a search for lower electronic states, and on the coarse mesh, in our DFT code, 6 runs (161 to 162 atoms): 31 to 57 s each on one H100.", "single points in PBEsol, RPBE, optB86b-vdW, in our DFT code, 2 runs (161 to 162 atoms): 13 to 98 s each on one H100.", "a search for single sites' forms with the learned potential PET-OMat-S 1.0, which only proposes structures, 2 runs (161 to 162 atoms): 58 to 294 s each on 4 vCPUs (Intel Xeon).", "r²SCAN relaxations of one site, in our DFT code, 2 runs (161 to 162 atoms): 478 to 819 s each on 8 vCPUs (AMD EPYC, Intel Xeon Platinum 8488C)."]}